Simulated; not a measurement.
{"formula": "TiMn2Co", "space_group": "F-43m", "property": "optical response and colour of a metal", "method": {"name": "r²SCAN", "program": "dft", "known_error": "In our tests on 21 metals, its reflectance near 633 nm missed the measured one by 4 percentage points in the median, but by 19 to 28 in copper, TiN and AuAl₂, and in an earlier test by 38 in VN."}, "notes": ["The spectrum is that of independent particles, without local fields or spin–orbit coupling. The free electrons' damping isn't calculated, but taken as 0.1 eV. The transitions between bands are smeared by 0.1 eV, and their lifetimes, which would smooth peaks and dips, are left out.", "A reflectance is a flat surface's at normal incidence, and the colour is that of its mirror reflection in daylight. They and ε are means over polarisations. The film is free-standing and has that mean ε, and the sunlight is AM1.5G. The sphere is far smaller than the wavelength, and a value for a range is a mean over photon energy.", "These are the figures of the magnetic order that is given, and can change much with that order. The plasma energy and colour can be far off if the moments are false.", "The lowest plasmon is taken as the first energy at which ε₁ rises through zero with an ε₂ under 2, or under 5 if that zero is sharp. The strongest peak of energy loss can lie far higher. Over 8 eV ε₁ often grazes zero, so the plasmon can be many eV wide, and another zero could have counted. Its energy hasn't been tested against measurement.", "The remaining notes are on the crystal's structure and ground state.", "r²SCAN puts the magnetic metals Cr, Fe and Co too low in energy beside many of their compounds, so one that has been made can seem unstable, most of all where that element is among its competing phases.", "r²SCAN can give a metal moments that are too large, or that the real one lacks, and can choose the wrong order.", "r²SCAN's large moments on Mn made several metals' volumes over 5% too large in our tests."], "values": {"unscreened_plasma_energy_of_free_electrons_eV": 2.62, "lowest_plasmon_eV": 14.59, "interband_onset_eV": null, "reflectance_percent": {"450 nm": 54, "550 nm": 58, "633 nm": 58, "650 nm": 58}, "permittivity_at_633_nm": {"ε1": 2.4, "ε2": 29}, "interband_ε2": {"0.5 eV": 16, "0.75 eV": 40, "1 eV": 44, "1.25 eV": 39, "1.5 eV": 34, "2 eV": 28, "3 eV": 19, "5 eV": 9.0}, "colour_CIELAB": {"L*": 80, "a*": 1, "b*": 3, "C*": 3}, "sunlight_absorbed_by_an_opaque_piece_percent": 42, "daylight_through_a_10_nm_film_percent": 18, "absorption_of_a_small_sphere_in_water_um2_per_um3": {"400 to 700 nm": 12, "700 to 1350 nm": 3.4}, "mean_interband_ε2_from_800_to_2500_nm": 37}, "structure": {"cell": {"a": 5.989}, "sites": [["Ti", "4a", 0, 0, 0], ["Mn", "4b", 0.5, 0.5, 0.5], ["Mn", "4c", 0.25, 0.25, 0.25], ["Co", "4d", 0.75, 0.75, 0.75]], "relaxed_in": "r²SCAN", "starting_structure": "a calculated one from the Open Quantum Materials Database"}, "ground_state": {"method": "r²SCAN", "program": "dft", "energy_above_hull_meV_per_atom": 105, "magnetic_order": "ferrimagnetic"}, "notes_on_the_results": {"notes": ["The mean ε₁ first rises through zero at 0.36 eV, but with an ε₂ of 29 that is too damped to count as a plasmon. The lowest zero that is sharp, or has little loss, is the plasmon at 14.59 eV.", "Up to 8 eV, the mean ε₂ of the transitions between bands has a local peak of 45 at 1.0 eV. It is already over 1 at 0.3 eV, the lowest energy that is looked at, so no onset is given. A clear window, in which it stays under 1 just above the plasmon, is looked for only where the plasmon lies under 5 eV.", "The absorption of a small sphere of it in water has no strong, clear peak between 0.5 and 5 eV, but rises to 58 μm² per μm³ by 5 eV. The sphere's plasmon needs ε₁ near −3.5 and a small ε₂."]}, "run_times": {"this_property": ["r²SCAN single point with independent-particle optics (4 atoms, 16×16×16 k-mesh, 68 bands, k·p interpolation between the k-points, spin-polarised): 2.8 min on 4 vCPUs (Intel Xeon)."]}}